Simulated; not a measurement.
{"formula": "Tl3Cd2F7", "space_group": "I4/mmm", "property": "relaxed structure and formation energy", "method": {"name": "r²SCAN", "program": "our DFT code", "known_error": "On oxides and halides in our tests, it missed measured formation enthalpies by 0.07 eV per atom and volumes by 1% on average. Its competing phases and elements may have used any of our builds. Put on one zero, their energies agreed within 0.13 meV per atom in nine of ten, but about one magnetic run in fifty ended in another state."}, "notes": ["A learned potential took the relaxation's first steps, and DFT finished it. No distortion of lower symmetry was looked for, except any that an order of spins or orbitals brings, so the crystal may be unstable against one.", "The values with spin–orbit coupling rest on a further run, with no atom moved. All the others leave it out. In our tests on six compounds, our DFT code and VASP differed by 0.01 eV per atom on average in the coupling's effect on the formation energy.", "The hull is built from a list of measured and predicted phases of these elements, in the same method. Most of those were relaxed by a learned potential and then loosely by DFT, which in a few left the potential's cell as it was.", "Without spin–orbit coupling, which lowers free atoms of Tl, Pb, Bi and Po, the cohesive energy is too high.", "A label such as Tl1 counts that element's sites, in the structure's order.", "The formation energy is relative to hcp Tl, hcp Cd and F₂ molecules.", "Our list of phases has no other structure of this formula, so none was compared.", "Without spin–orbit coupling, the gap in r²SCAN of a halide of Tl or Pb is typically about 10% too narrow.", "With spin–orbit coupling a gap in r²SCAN is usually too narrow, so it needn't be nearer the real one than the gap without."], "structure": {"cell": {"a": 4.41, "c": 22.391}, "sites": [["Tl", "2a", 0, 0, 0], ["Tl", "4e", 0, 0, 0.1866], ["Cd", "4e", 0, 0, 0.401], ["F", "2b", 0, 0, 0.5], ["F", "4e", 0, 0, 0.3023], ["F", "8g", 0, 0.5, 0.0963]], "relaxed_in": "r²SCAN", "before_relaxation": {"source": "a calculated one, made by putting other elements into a structure from the Materials Project or the Crystallography Open Database and relaxing it with the learned potential PET-OMat", "space_group": "I4/mmm", "cell": {"a": 4.486, "c": 22.982}, "sites": [["Tl", "2a", 0, 0, 0], ["Tl", "4e", 0, 0, 0.1872], ["Cd", "4e", 0, 0, 0.4012], ["F", "2b", 0, 0, 0.5], ["F", "4e", 0, 0, 0.3027], ["F", "8g", 0, 0.5, 0.0967]]}}, "values": {"formation_energy_eV_per_atom": -2.179, "energy_above_hull_meV_per_atom": 18, "cohesive_energy_eV_per_atom": 3.39, "band_gap_eV": 4.15, "gap_is_direct": true, "least_direct_gap_eV": 4.15, "density_g_per_cm3": 7.4, "volume_Å3_per_atom": 18.15, "magnetic_order": "none", "formation_energy_with_spin_orbit_eV_per_atom": -2.128, "band_gap_with_spin_orbit_eV": 3.98, "least_direct_gap_with_spin_orbit_eV": 3.98, "dimensions_of_bonding": 3, "is_polar": false, "nearest_neighbours_Å": {"Cd–F": 2.21, "Tl–F": 2.59}, "neighbours": {"Tl1": "12 F (8 at 3.08 and 4 at 3.12 Å) [TlF₁₂ cuboctahedron]", "Tl2": "5 F (1 at 2.59 and 4 at 2.99 Å) [4 more F at 3.13 Å]", "Cd": "6 F (5 at 2.21 and 1 at 2.22 Å) [CdF₆ octahedron]", "F1": "2 Cd at 2.22 Å (180° apart) and 4 Tl at 3.12 Å", "F2": "1 Cd at 2.21 Å and 1 Tl at 2.59 Å (Cd–F–Tl 180°)", "F3": "2 Cd at 2.21 Å (177° apart) and 4 Tl (2 at 2.99 and 2 at 3.08 Å)"}, "shortest_distances_of_other_pairs_Å": {"Tl–Cd": 3.68}, "lowest_mixture_of_other_formulas": [{"formula": "TlCdF3", "space_group": "Pbam", "share_of_atoms": 0.833, "formation_energy_eV_per_atom": -2.26, "structure_is_from": "the Materials Project"}, {"formula": "TlF", "space_group": "Pbcm", "share_of_atoms": 0.167, "formation_energy_eV_per_atom": -1.882, "structure_is_from": "the Materials Project"}], "energy_above_that_mixture_meV_per_atom": 18}, "notes_on_the_results": {"notes": ["Through its 12 F, Tl1 shares faces with 6 Tl and 8 Cd, and corners with 12 Tl. Through its 5 F, Tl2 shares a face with 1 Tl, edges with 4 Cd, and corners with 8 Tl (Tl–F–Tl 95 to 178°) and 1 Cd. Through its 6 F, Cd shares faces with 4 Tl, edges with 4 Tl, and corners with 1 Tl and 5 Cd (Cd–F–Cd 177 to 180°).", "The relaxed crystal is itself among the listed phases, one from Alexandria.", "No moments survive from a start with parallel spins.", "The band gap is direct, at the zone-boundary point k = (0.5, 0, 0.5). Here k is in the reciprocal axes of the conventional cell."]}, "run_times": {"relaxation_and_ground_state": ["The learned potential PET-MAD, first guess at the structure, which DFT may not use (12 atoms): 13 s on 4 vCPUs (Intel Xeon).", "Our DFT code, r²SCAN single point, 2 runs (12 atoms): 9 s (49 k-points, spin-polarised) and 10 s (25 k-points) on 4 vCPUs (Intel Xeon).", "Our DFT code, r²SCAN relaxation (12 atoms, 49 k-points, 5 steps): 14 s on 4 vCPUs (Intel Xeon).", "Our DFT code, r²SCAN relaxation (12 atoms, 243 k-points, 2 steps): 6 s on 16 vCPUs (Intel Xeon).", "Our DFT code, r²SCAN single point with band energies, 3 runs (12 atoms, 49 k-points): from 9 s (bands at 15 k-points) to 21 s (bands at 30 k-points) on 4 vCPUs (Intel Xeon), summing to 40 s.", "Our DFT code, r²SCAN+SOC single point with band energies (12 atoms, 25 k-points, bands at 9 k-points): 31 s on 4 vCPUs (Intel Xeon).", "Our DFT code, r²SCAN+SOC single point with band energies (12 atoms, 25 k-points, with a search for the band edges over many further k-points): 9 s on 16 vCPUs (AMD EPYC).", "Together these used 12 vCPU-minutes."]}}